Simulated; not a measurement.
{"material": "amorphous Si₀.₇Ga₀.₃O₁.₈₅ on GaN", "family": "amorphous insulators on GaN and silicon carbide", "design": {"channel": "GaN", "host": "Si", "guest": "Ga", "share": 0.3, "nitrogen": 0}, "what": "one periodic stack of amorphous Si₀.₇Ga₀.₃O₁.₈₅ and GaN(0001), with two interfaces", "formula": "Ga132H18N120O83Si28", "method": "Quenched from the melt with the learned potential PET-MAD, and partly relaxed in r²SCAN with the channel's inner planes held. The barriers use this stack's line-up, HSE06 edges for the channel, and dielectric-dependent PBE0 edges for the vibrating glass. The channel is two mirrored halves, whose backs are capped with hydrogen and face each other across a gap.", "check_against_measurements": {"summary": "Barriers for holes were compared with 18 photoemission values from three groups, mostly of simple oxides on GaN. A change of insulator within one group's values was 0.63 eV off, against 1.03 eV for predicting no change, but among the metal oxides alone it was hardly better than predicting no change. Barriers for electrons failed the same check (1.6 eV off, no better than no change), and oxynitrides, the interface's own dipole and the other properties are unchecked.", "properties": {"barrier for holes": {"bar": "missed, with an error in a change of 0.63 eV, where 0.5 was allowed and predicting no change gives 1.03", "least_change_taken_as_resolved": "0.65 eV"}}, "failed": {"barrier for electrons": "an error in a change of 1.63 eV, against a bar of 0.50 and 1.60 for predicting no change"}}, "known_limit": "Against 12 measured cases on GaN and SiC, ten of this method's conduction edges were within about 0.8 eV, as often high as low. MgO's was about 3 eV too low, and that of an oxide of Al and Ti 1.5 eV too high. So a change in the barrier for electrons between insulators was no better than predicting none.", "caveats": ["By our own rule, a cell is partly crystallised if its cations' strongest Bragg peak is over half a perfect crystal's. Glassy ones have 0.15 to 0.4 of it, and some lie between.", "The hybrid's gaps of these glasses can miss those of real films by about 2 eV either way. Silica's is 9.9 eV against a measured 8.9 (Afanas'ev and Stesmans, 2000), and MgO's barriers on GaN are 2.3 eV for holes and 0.1 for electrons, against a measured 1.2 and 2.8 (Supardan and colleagues, 2019)."], "against_photoemission": "This very pair wasn't compared. In the check's SiO₂ on GaN, the barrier for holes is within 0.1 eV of the median of 2 series of measurements (whose values span 1.2 eV). This design may miss by another amount.", "quench_ps": 13.8, "partly_crystallised": false, "strongest_bragg_peak_of_the_cations": 0.185, "barriers_ev": {"electrons": 2.995, "holes": 1.91}, "r2scan_gap_at_one_k_point_ev": 2.138, "largest_force_left_ev_angstrom": 0.11, "structure_from_learned_potential": {"lattice_angstrom": [[9.567, 5.524, 0.0], [-9.567, 5.524, 0.0], [0.0, 0.0, 47.341]], "sites_fractional": [["Ga", 0.9997, 0.4993, 0.5942], ["Ga", 0.1716, 0.8329, 0.5916], ["Ga", 0.0065, 0.0084, 0.5896], ["Ga", 0.1711, 0.3411, 0.5931], ["Ga", 0.3325, 0.6669, 0.5931], ["Ga", 0.3365, 0.1706, 0.594], ["Ga", 0.4974, 0.5009, 0.5924], ["Ga", 0.6717, 0.8372, 0.5922], ["Ga", 0.5041, 0.0063, 0.5874], ["Ga", 0.6593, 0.3282, 0.594], ["Ga", 0.8403, 0.671, 0.5937], ["Ga", 0.8381, 0.1689, 0.5916], ["N", 0.1652, 0.6632, 0.5786], ["N", 0.3363, 0.0029, 0.579], ["N", 0.1719, 0.1752, 0.5786], ["N", 0.3349, 0.5041, 0.5775], ["N", 0.5025, 0.8367, 0.5799], ["N", 0.4985, 0.3351, 0.5789], ["N", 0.6708, 0.6683, 0.5806], ["N", 0.8372, 0.0038, 0.5777], ["N", 0.6732, 0.1692, 0.5785], ["N", 0.8293, 0.4981, 0.5807], ["N", 0.0047, 0.8384, 0.5794], ["N", 0.0015, 0.3349, 0.5794], ["Ga", 0.1663, 0.665, 0.5378], ["Ga", 0.3326, 0.0007, 0.5373], ["Ga", 0.1682, 0.1691, 0.5377], ["Ga", 0.3332, 0.5, 0.5375], ["Ga", 0.4998, 0.8321, 0.5376], ["Ga", 0.4995, 0.3335, 0.538], ["Ga", 0.6672, 0.6661, 0.5384], ["Ga", 0.8338, 0.0008, 0.537], ["Ga", 0.6688, 0.1684, 0.537], ["Ga", 0.8327, 0.4994, 0.5387], ["Ga", 0.0002, 0.8334, 0.5377], ["Ga", 0.0011, 0.3342, 0.538], ["N", 0.0, 0.5, 0.5243], ["N", 0.1667, 0.8333, 0.5243], ["N", 0.0, 0.0, 0.5243], ["N", 0.1667, 0.3333, 0.5243], ["N", 0.3333, 0.6667, 0.5243], ["N", 0.3333, 0.1667, 0.5243], ["N", 0.5, 0.5, 0.5243], ["N", 0.6667, 0.8333, 0.5243], ["N", 0.5, 0.0, 0.5243], ["N", 0.6667, 0.3333, 0.5243], ["N", 0.8333, 0.6667, 0.5243], ["N", 0.8333, 0.1667, 0.5243], ["Ga", 0.0, 0.5, 0.4829], ["Ga", 0.1667, 0.8333, 0.4829], ["Ga", 0.0, 0.0, 0.4829], ["Ga", 0.1667, 0.3333, 0.4829], ["Ga", 0.3333, 0.6667, 0.4829], ["Ga", 0.3333, 0.1667, 0.4829], ["Ga", 0.5, 0.5, 0.4829], ["Ga", 0.6667, 0.8333, 0.4829], ["Ga", 0.5, 0.0, 0.4829], ["Ga", 0.6667, 0.3333, 0.4829], ["Ga", 0.8333, 0.6667, 0.4829], ["Ga", 0.8333, 0.1667, 0.4829], ["N", 0.1667, 0.6667, 0.4694], ["N", 0.3333, 1.0, 0.4694], ["N", 0.1667, 0.1667, 0.4694], ["N", 0.3333, 0.5, 0.4694], ["N", 0.5, 0.8333, 0.4694], ["N", 0.5, 0.3333, 0.4694], ["N", 0.6667, 0.6667, 0.4694], ["N", 0.8333, 1.0, 0.4694], ["N", 0.6667, 0.1667, 0.4694], ["N", 0.8333, 0.5, 0.4694], ["N", 0.0, 0.8333, 0.4694], ["N", 1.0, 0.3333, 0.4694], ["Ga", 0.1667, 0.6667, 0.4281], ["Ga", 0.3333, 1.0, 0.4281], ["Ga", 0.1667, 0.1667, 0.4281], ["Ga", 0.3333, 0.5, 0.4281], ["Ga", 0.5, 0.8333, 0.4281], ["Ga", 0.5, 0.3333, 0.4281], ["Ga", 0.6667, 0.6667, 0.4281], ["Ga", 0.8333, 1.0, 0.4281], ["Ga", 0.6667, 0.1667, 0.4281], ["Ga", 0.8333, 0.5, 0.4281], ["Ga", 0.0, 0.8333, 0.4281], ["Ga", 1.0, 0.3333, 0.4281], ["N", 0.0, 0.5, 0.4146], ["N", 0.1667, 0.8333, 0.4146], ["N", 0.0, 0.0, 0.4146], ["N", 0.1667, 0.3333, 0.4146], ["N", 0.3333, 0.6667, 0.4146], ["N", 0.3333, 0.1667, 0.4146], ["N", 0.5, 0.5, 0.4146], ["N", 0.6667, 0.8333, 0.4146], ["N", 0.5, 0.0, 0.4146], ["N", 0.6667, 0.3333, 0.4146], ["N", 0.8333, 0.6667, 0.4146], ["N", 0.8333, 0.1667, 0.4146], ["Ga", 0.0, 0.5, 0.3732], ["Ga", 0.1667, 0.8333, 0.3732], ["Ga", 0.0, 0.0, 0.3732], ["Ga", 0.1667, 0.3333, 0.3732], ["Ga", 0.3333, 0.6667, 0.3732], ["Ga", 0.3333, 0.1667, 0.3732], ["Ga", 0.5, 0.5, 0.3732], ["Ga", 0.6667, 0.8333, 0.3732], ["Ga", 0.5, 0.0, 0.3732], ["Ga", 0.6667, 0.3333, 0.3732], ["Ga", 0.8333, 0.6667, 0.3732], ["Ga", 0.8333, 0.1667, 0.3732], ["N", 0.1667, 0.6667, 0.3597], ["N", 0.3333, 1.0, 0.3597], ["N", 0.1667, 0.1667, 0.3597], ["N", 0.3333, 0.5, 0.3597], ["N", 0.5, 0.8333, 0.3597], ["N", 0.5, 0.3333, 0.3597], ["N", 0.6667, 0.6667, 0.3597], ["N", 0.8333, 1.0, 0.3597], ["N", 0.6667, 0.1667, 0.3597], ["N", 0.8333, 0.5, 0.3597], ["N", 0.0, 0.8333, 0.3597], ["N", 1.0, 0.3333, 0.3597], ["H", 0.3333, 1.0, 0.3382], ["H", 0.1667, 0.1667, 0.3382], ["H", 0.3333, 0.5, 0.3382], ["H", 0.5, 0.8333, 0.3382], ["H", 0.6667, 0.6667, 0.3382], ["H", 0.6667, 0.1667, 0.3382], ["H", 0.8333, 0.5, 0.3382], ["H", 0.0, 0.8333, 0.3382], ["H", 1.0, 0.3333, 0.3382], ["Ga", 0.0008, 0.4982, 0.9986], ["Ga", 0.1689, 0.8293, 0.999], ["Ga", 0.9949, 0.9916, 0.0008], ["Ga", 0.1681, 0.3317, 0.0056], ["Ga", 0.3368, 0.6677, 0.9992], ["Ga", 0.3339, 0.1634, 0.9985], ["Ga", 0.5041, 0.5016, 0.9989], ["Ga", 0.6692, 0.8331, 0.0006], ["Ga", 0.5067, 0.9997, 0.9973], ["Ga", 0.6687, 0.3322, 0.0063], ["Ga", 0.8334, 0.6679, 0.0004], ["Ga", 0.8379, 0.1609, 0.9986], ["N", 0.1681, 0.663, 0.013], ["N", 0.3365, 0.9973, 0.0116], ["N", 0.1661, 0.1628, 0.013], ["N", 0.3348, 0.4981, 0.0138], ["N", 0.5008, 0.8351, 0.0138], ["N", 0.5003, 0.3323, 0.0129], ["N", 0.6688, 0.665, 0.0144], ["N", 0.8322, 0.9977, 0.0152], ["N", 0.6727, 0.1665, 0.0129], ["N", 0.8351, 0.4988, 0.0142], ["N", 0.005, 0.8307, 0.014], ["N", 0.001, 0.3334, 0.0129], ["Ga", 0.1674, 0.6665, 0.0542], ["Ga", 0.3339, 0.9988, 0.0537], ["Ga", 0.1663, 0.1646, 0.0551], ["Ga", 0.3349, 0.5016, 0.0552], ["Ga", 0.5003, 0.834, 0.0544], ["Ga", 0.4987, 0.3337, 0.055], ["Ga", 0.6673, 0.667, 0.0549], ["Ga", 0.8326, 0.9993, 0.0552], ["Ga", 0.6672, 0.1644, 0.0549], ["Ga", 0.835, 0.5015, 0.0554], ["Ga", 0.001, 0.8329, 0.0548], ["Ga", 0.9986, 0.3335, 0.0549], ["N", 0.0, 0.5, 0.0684], ["N", 0.1667, 0.8333, 0.0684], ["N", 0.0, 0.0, 0.0684], ["N", 0.1667, 0.3333, 0.0684], ["N", 0.3333, 0.6667, 0.0684], ["N", 0.3333, 0.1667, 0.0684], ["N", 0.5, 0.5, 0.0684], ["N", 0.6667, 0.8333, 0.0684], ["N", 0.5, 0.0, 0.0684], ["N", 0.6667, 0.3333, 0.0684], ["N", 0.8333, 0.6667, 0.0684], ["N", 0.8333, 0.1667, 0.0684], ["Ga", 0.0, 0.5, 0.1097], ["Ga", 0.1667, 0.8333, 0.1097], ["Ga", 0.0, 0.0, 0.1097], ["Ga", 0.1667, 0.3333, 0.1097], ["Ga", 0.3333, 0.6667, 0.1097], ["Ga", 0.3333, 0.1667, 0.1097], ["Ga", 0.5, 0.5, 0.1097], ["Ga", 0.6667, 0.8333, 0.1097], ["Ga", 0.5, 0.0, 0.1097], ["Ga", 0.6667, 0.3333, 0.1097], ["Ga", 0.8333, 0.6667, 0.1097], ["Ga", 0.8333, 0.1667, 0.1097], ["N", 0.1667, 0.6667, 0.1232], ["N", 0.3333, 1.0, 0.1232], ["N", 0.1667, 0.1667, 0.1232], ["N", 0.3333, 0.5, 0.1232], ["N", 0.5, 0.8333, 0.1232], ["N", 0.5, 0.3333, 0.1232], ["N", 0.6667, 0.6667, 0.1232], ["N", 0.8333, 1.0, 0.1232], ["N", 0.6667, 0.1667, 0.1232], ["N", 0.8333, 0.5, 0.1232], ["N", 0.0, 0.8333, 0.1232], ["N", 1.0, 0.3333, 0.1232], ["Ga", 0.1667, 0.6667, 0.1646], ["Ga", 0.3333, 1.0, 0.1646], ["Ga", 0.1667, 0.1667, 0.1646], ["Ga", 0.3333, 0.5, 0.1646], ["Ga", 0.5, 0.8333, 0.1646], ["Ga", 0.5, 0.3333, 0.1646], ["Ga", 0.6667, 0.6667, 0.1646], ["Ga", 0.8333, 1.0, 0.1646], ["Ga", 0.6667, 0.1667, 0.1646], ["Ga", 0.8333, 0.5, 0.1646], ["Ga", 0.0, 0.8333, 0.1646], ["Ga", 1.0, 0.3333, 0.1646], ["N", 0.0, 0.5, 0.1781], ["N", 0.1667, 0.8333, 0.1781], ["N", 0.0, 0.0, 0.1781], ["N", 0.1667, 0.3333, 0.1781], ["N", 0.3333, 0.6667, 0.1781], ["N", 0.3333, 0.1667, 0.1781], ["N", 0.5, 0.5, 0.1781], ["N", 0.6667, 0.8333, 0.1781], ["N", 0.5, 0.0, 0.1781], ["N", 0.6667, 0.3333, 0.1781], ["N", 0.8333, 0.6667, 0.1781], ["N", 0.8333, 0.1667, 0.1781], ["Ga", 0.0, 0.5, 0.2194], ["Ga", 0.1667, 0.8333, 0.2194], ["Ga", 0.0, 0.0, 0.2194], ["Ga", 0.1667, 0.3333, 0.2194], ["Ga", 0.3333, 0.6667, 0.2194], ["Ga", 0.3333, 0.1667, 0.2194], ["Ga", 0.5, 0.5, 0.2194], ["Ga", 0.6667, 0.8333, 0.2194], ["Ga", 0.5, 0.0, 0.2194], ["Ga", 0.6667, 0.3333, 0.2194], ["Ga", 0.8333, 0.6667, 0.2194], ["Ga", 0.8333, 0.1667, 0.2194], ["N", 0.1667, 0.6667, 0.233], ["N", 0.3333, 1.0, 0.233], ["N", 0.1667, 0.1667, 0.233], ["N", 0.3333, 0.5, 0.233], ["N", 0.5, 0.8333, 0.233], ["N", 0.5, 0.3333, 0.233], ["N", 0.6667, 0.6667, 0.233], ["N", 0.8333, 1.0, 0.233], ["N", 0.6667, 0.1667, 0.233], ["N", 0.8333, 0.5, 0.233], ["N", 0.0, 0.8333, 0.233], ["N", 1.0, 0.3333, 0.233], ["H", 0.3333, 1.0, 0.2545], ["H", 0.1667, 0.1667, 0.2545], ["H", 0.3333, 0.5, 0.2545], ["H", 0.5, 0.8333, 0.2545], ["H", 0.6667, 0.6667, 0.2545], ["H", 0.6667, 0.1667, 0.2545], ["H", 0.8333, 0.5, 0.2545], ["H", 0.0, 0.8333, 0.2545], ["H", 1.0, 0.3333, 0.2545], ["O", 0.0017, 0.0413, 0.63], ["O", 0.8387, 0.4661, 0.781], ["O", 0.9024, 0.4108, 0.7296], ["Si", 0.3326, 0.5084, 0.6424], ["O", 0.0012, 0.686, 0.9165], ["O", 0.5504, 0.0357, 0.9602], ["Si", 0.8453, 0.0078, 0.6436], ["Si", 0.3428, 0.1475, 0.9281], ["O", 0.7725, 0.9184, 0.7293], ["Si", 0.1471, 0.0771, 0.651], ["Si", 0.308, 0.8285, 0.7288], ["O", 0.8508, 0.6538, 0.9626], ["Ga", 0.2147, 0.7716, 0.8457], ["Ga", 0.4486, 0.6627, 0.8342], ["O", 0.4975, 0.1709, 0.9208], ["O", 0.0923, 0.9297, 0.7872], ["O", 0.1098, 0.8071, 0.871], ["Si", 0.9277, 0.4761, 0.8563], ["Si", 0.7351, 0.4104, 0.8081], ["Si", 0.1634, 0.4653, 0.8346], ["O", 0.9755, 0.2812, 0.6909], ["O", 0.0506, 0.3013, 0.8312], ["O", 0.7093, 0.4757, 0.7329], ["Ga", 0.4389, 0.7614, 0.8913], ["O", 0.8536, 0.7868, 0.8099], ["Si", 0.6974, 0.6642, 0.8019], ["O", 0.3267, 0.265, 0.91], ["O", 0.2048, 0.8521, 0.7083], ["O", 0.5732, 0.2344, 0.6264], ["O", 0.3469, 0.1021, 0.7843], ["O", 0.212, 0.3732, 0.7283], ["Si", 0.5895, 0.5013, 0.747], ["O", 0.8433, 0.9996, 0.9161], ["Ga", 0.662, 0.7231, 0.8867], ["O", 0.2911, 0.5417, 0.8137], ["O", 0.6352, 0.7525, 0.6844], ["O", 0.007, 0.0439, 0.8299], ["O", 0.8688, 0.7759, 0.7009], ["O", 0.4249, 0.9018, 0.9134], ["O", 0.8101, 0.3745, 0.8343], ["O", 0.1796, 0.3789, 0.6318], ["O", 0.4584, 0.4856, 0.63], ["O", 0.3357, 0.1739, 0.9612], ["O", 0.8927, 0.6864, 0.6327], ["O", 0.5521, 0.1787, 0.7472], ["Si", 0.5448, 0.0569, 0.9268], ["Si", 0.0066, 0.1609, 0.8506], ["Ga", 0.1227, 0.2251, 0.7067], ["O", 0.9608, 0.4678, 0.6321], ["O", 0.2289, 0.6609, 0.9043], ["O", 0.5206, 0.686, 0.9168], ["Si", 0.9315, 0.0626, 0.945], ["O", 0.4654, 0.9462, 0.7194], ["Ga", 0.8362, 0.5289, 0.6596], ["O", 0.5995, 0.2647, 0.8], ["O", 0.0898, 0.161, 0.934], ["O", 0.8725, 0.5766, 0.8672], ["O", 0.2283, 0.9901, 0.9185], ["O", 0.9075, 0.006, 0.7784], ["O", 0.3485, 0.6534, 0.6308], ["O", 0.0771, 0.5595, 0.8369], ["Si", 0.9547, 0.7196, 0.8853], ["Si", 0.7601, 0.0331, 0.8923], ["O", 0.0835, 0.9206, 0.6635], ["O", 0.4815, 0.3609, 0.764], ["Si", 0.9093, 0.0411, 0.7455], ["O", 0.3039, 0.6811, 0.7261], ["O", 0.9738, 0.6659, 0.7441], ["O", 0.0444, 0.0654, 0.7276], ["O", 0.6708, 0.6323, 0.7681], ["Ga", 0.5609, 0.5674, 0.6822], ["O", 0.9834, 0.5094, 0.9601], ["Si", 0.9691, 0.9447, 0.8018], ["O", 0.5932, 0.7166, 0.8111], ["Si", 0.87, 0.2612, 0.7184], ["O", 0.7182, 0.8764, 0.6292], ["O", 0.1743, 0.4006, 0.9161], ["O", 0.6405, 0.8824, 0.8802], ["Si", 0.051, 0.7741, 0.6499], ["O", 0.8797, 0.1562, 0.9619], ["O", 0.6426, 0.8105, 0.9631], ["Ga", 0.2278, 0.8266, 0.9205], ["O", 0.5031, 0.5293, 0.9614], ["O", 0.2736, 0.8589, 0.7608], ["O", 0.1802, 0.1936, 0.6735], ["O", 0.363, 0.6677, 0.9613], ["O", 0.688, 0.5241, 0.8164], ["Si", 0.1476, 0.4966, 0.8947], ["O", 0.2259, 0.4887, 0.8663], ["Si", 0.2418, 0.9352, 0.7864], ["Si", 0.7827, 0.8564, 0.6989], ["O", 0.1144, 0.1991, 0.8767], ["O", 0.3682, 0.5183, 0.6766], ["O", 0.8479, 0.1547, 0.6332], ["O", 0.7111, 0.157, 0.7089], ["O", 0.8566, 0.9935, 0.6768], ["O", 0.6847, 0.1084, 0.9078], ["O", 0.2704, 0.115, 0.6293], ["Si", 0.5069, 0.6719, 0.9512], ["O", 0.3774, 0.7698, 0.8545], ["O", 0.2619, 0.8714, 0.8149], ["O", 0.6469, 0.4767, 0.6673], ["O", 0.1731, 0.7987, 0.629], ["O", 0.1422, 0.7823, 0.9596], ["O", 0.8436, 0.7715, 0.8887], ["Si", 0.551, 0.1128, 0.7166], ["O", 0.9831, 0.4309, 0.8844], ["O", 0.9435, 0.95, 0.9645], ["O", 0.9069, 0.1869, 0.7436], ["O", 0.5086, 0.5339, 0.7216], ["O", 0.4894, 0.1695, 0.692], ["O", 0.7826, 0.3486, 0.67], ["Ga", 0.9256, 0.3212, 0.6559], ["Si", 0.8576, 0.5068, 0.7475], ["Si", 0.4928, 0.225, 0.7735], ["O", 0.0039, 0.6608, 0.6759], ["Ga", 0.5888, 0.2792, 0.6636], ["O", 0.8565, 0.1164, 0.8653], ["Si", 0.9826, 0.6494, 0.9505], ["Ga", 0.0199, 0.7668, 0.7121], ["O", 0.5056, 0.6183, 0.8667], ["Si", 0.1777, 0.2576, 0.908], ["Ga", 0.3328, 0.5425, 0.7169]]}, "structure_after_r2scan": {"lattice_angstrom": [[9.567, 5.524, 0.0], [-9.567, 5.524, 0.0], [0.0, 0.0, 47.341]], "sites_fractional": [["Ga", 0.0002, 0.4979, 0.5945], ["Ga", 0.1682, 0.8312, 0.592], ["Ga", 0.0038, 0.0076, 0.5899], ["Ga", 0.1694, 0.3391, 0.5925], ["Ga", 0.3295, 0.6664, 0.5928], ["Ga", 0.3339, 0.1689, 0.595], ["Ga", 0.4956, 0.5021, 0.5931], ["Ga", 0.6697, 0.8368, 0.5919], ["Ga", 0.5025, 0.0062, 0.5884], ["Ga", 0.656, 0.3273, 0.5942], ["Ga", 0.8369, 0.6682, 0.5944], ["Ga", 0.8369, 0.1695, 0.5918], ["N", 0.1634, 0.6637, 0.5784], ["N", 0.334, 0.0018, 0.5795], ["N", 0.17, 0.1726, 0.5786], ["N", 0.3339, 0.5041, 0.5775], ["N", 0.5004, 0.8364, 0.5799], ["N", 0.4954, 0.3355, 0.5794], ["N", 0.6693, 0.6679, 0.5807], ["N", 0.8356, 0.0042, 0.5777], ["N", 0.6712, 0.1691, 0.5788], ["N", 0.8283, 0.497, 0.5811], ["N", 0.001, 0.8366, 0.5798], ["N", 0.0003, 0.3333, 0.5789], ["Ga", 0.166, 0.6651, 0.5379], ["Ga", 0.3323, 0.0007, 0.5377], ["Ga", 0.168, 0.1688, 0.5379], ["Ga", 0.3333, 0.5001, 0.5375], ["Ga", 0.4994, 0.8324, 0.5378], ["Ga", 0.4989, 0.3337, 0.5384], ["Ga", 0.667, 0.6659, 0.5386], ["Ga", 0.8338, 0.0011, 0.5371], ["Ga", 0.6686, 0.1683, 0.5373], ["Ga", 0.8327, 0.4994, 0.5391], ["Ga", 0.9996, 0.8332, 0.538], ["Ga", 0.0009, 0.334, 0.538], ["N", 0.0, 0.5, 0.5243], ["N", 0.1667, 0.8333, 0.5243], ["N", 0.0, 0.0, 0.5243], ["N", 0.1667, 0.3333, 0.5243], ["N", 0.3333, 0.6667, 0.5243], ["N", 0.3333, 0.1667, 0.5243], ["N", 0.5, 0.5, 0.5243], ["N", 0.6667, 0.8333, 0.5243], ["N", 0.5, 0.0, 0.5243], ["N", 0.6667, 0.3333, 0.5243], ["N", 0.8333, 0.6667, 0.5243], ["N", 0.8333, 0.1667, 0.5243], ["Ga", 0.0, 0.5, 0.4829], ["Ga", 0.1667, 0.8333, 0.4829], ["Ga", 0.0, 0.0, 0.4829], ["Ga", 0.1667, 0.3333, 0.4829], ["Ga", 0.3333, 0.6667, 0.4829], ["Ga", 0.3333, 0.1667, 0.4829], ["Ga", 0.5, 0.5, 0.4829], ["Ga", 0.6667, 0.8333, 0.4829], ["Ga", 0.5, 0.0, 0.4829], ["Ga", 0.6667, 0.3333, 0.4829], ["Ga", 0.8333, 0.6667, 0.4829], ["Ga", 0.8333, 0.1667, 0.4829], ["N", 0.1667, 0.6667, 0.4694], ["N", 0.3333, 1.0, 0.4694], ["N", 0.1667, 0.1667, 0.4694], ["N", 0.3333, 0.5, 0.4694], ["N", 0.5, 0.8333, 0.4694], ["N", 0.5, 0.3333, 0.4694], ["N", 0.6667, 0.6667, 0.4694], ["N", 0.8333, 1.0, 0.4694], ["N", 0.6667, 0.1667, 0.4694], ["N", 0.8333, 0.5, 0.4694], ["N", 0.0, 0.8333, 0.4694], ["N", 1.0, 0.3333, 0.4694], ["Ga", 0.1667, 0.6667, 0.4281], ["Ga", 0.3333, 1.0, 0.4281], ["Ga", 0.1667, 0.1667, 0.4281], ["Ga", 0.3333, 0.5, 0.4281], ["Ga", 0.5, 0.8333, 0.4281], ["Ga", 0.5, 0.3333, 0.4281], ["Ga", 0.6667, 0.6667, 0.4281], ["Ga", 0.8333, 1.0, 0.4281], ["Ga", 0.6667, 0.1667, 0.4281], ["Ga", 0.8333, 0.5, 0.4281], ["Ga", 0.0, 0.8333, 0.4281], ["Ga", 1.0, 0.3333, 0.4281], ["N", 0.0, 0.5, 0.4146], ["N", 0.1667, 0.8333, 0.4146], ["N", 0.0, 0.0, 0.4146], ["N", 0.1667, 0.3333, 0.4146], ["N", 0.3333, 0.6667, 0.4146], ["N", 0.3333, 0.1667, 0.4146], ["N", 0.5, 0.5, 0.4146], ["N", 0.6667, 0.8333, 0.4146], ["N", 0.5, 0.0, 0.4146], ["N", 0.6667, 0.3333, 0.4146], ["N", 0.8333, 0.6667, 0.4146], ["N", 0.8333, 0.1667, 0.4146], ["Ga", 0.0, 0.5, 0.3732], ["Ga", 0.1667, 0.8333, 0.3732], ["Ga", 0.0, 0.0, 0.3732], ["Ga", 0.1667, 0.3333, 0.3732], ["Ga", 0.3333, 0.6667, 0.3732], ["Ga", 0.3333, 0.1667, 0.3732], ["Ga", 0.5, 0.5, 0.3732], ["Ga", 0.6667, 0.8333, 0.3732], ["Ga", 0.5, 0.0, 0.3732], ["Ga", 0.6667, 0.3333, 0.3732], ["Ga", 0.8333, 0.6667, 0.3732], ["Ga", 0.8333, 0.1667, 0.3732], ["N", 0.1667, 0.6667, 0.3597], ["N", 0.3333, 1.0, 0.3597], ["N", 0.1667, 0.1667, 0.3597], ["N", 0.3333, 0.5, 0.3597], ["N", 0.5, 0.8333, 0.3597], ["N", 0.5, 0.3333, 0.3597], ["N", 0.6667, 0.6667, 0.3597], ["N", 0.8333, 1.0, 0.3597], ["N", 0.6667, 0.1667, 0.3597], ["N", 0.8333, 0.5, 0.3597], ["N", 0.0, 0.8333, 0.3597], ["N", 1.0, 0.3333, 0.3597], ["H", 0.3333, 1.0, 0.3382], ["H", 0.1667, 0.1667, 0.3382], ["H", 0.3333, 0.5, 0.3382], ["H", 0.5, 0.8333, 0.3382], ["H", 0.6667, 0.6667, 0.3382], ["H", 0.6667, 0.1667, 0.3382], ["H", 0.8333, 0.5, 0.3382], ["H", 0.0, 0.8333, 0.3382], ["H", 1.0, 0.3333, 0.3382], ["Ga", 0.9989, 0.498, 0.9987], ["Ga", 0.1653, 0.8281, 0.9981], ["Ga", 0.9924, 0.9911, 0.0002], ["Ga", 0.1667, 0.3313, 0.0055], ["Ga", 0.3345, 0.6672, 0.9994], ["Ga", 0.3311, 0.1628, 0.998], ["Ga", 0.502, 0.5015, 0.9988], ["Ga", 0.6668, 0.8325, 0.0008], ["Ga", 0.503, 0.9983, 0.9971], ["Ga", 0.6677, 0.3325, 0.0059], ["Ga", 0.8309, 0.667, 0.0008], ["Ga", 0.8361, 0.1604, 0.9986], ["N", 0.1663, 0.6632, 0.013], ["N", 0.3334, 0.9967, 0.0113], ["N", 0.1637, 0.1619, 0.013], ["N", 0.3334, 0.4978, 0.0139], ["N", 0.4988, 0.8352, 0.014], ["N", 0.4985, 0.3316, 0.0126], ["N", 0.6664, 0.6645, 0.0146], ["N", 0.8307, 0.9972, 0.0151], ["N", 0.67, 0.1655, 0.0125], ["N", 0.8337, 0.4984, 0.0145], ["N", 0.0029, 0.831, 0.0138], ["N", 0.9993, 0.3329, 0.0129], ["Ga", 0.1672, 0.6668, 0.0541], ["Ga", 0.3333, 0.9985, 0.0534], ["Ga", 0.1659, 0.1644, 0.0549], ["Ga", 0.3346, 0.5015, 0.0551], ["Ga", 0.5, 0.8341, 0.0544], ["Ga", 0.4984, 0.3337, 0.0547], ["Ga", 0.6671, 0.6669, 0.0549], ["Ga", 0.8326, 0.9992, 0.0551], ["Ga", 0.6669, 0.1642, 0.0546], ["Ga", 0.8347, 0.5014, 0.0554], ["Ga", 0.001, 0.8331, 0.0546], ["Ga", 0.9985, 0.3336, 0.0548], ["N", 0.0, 0.5, 0.0684], ["N", 0.1667, 0.8333, 0.0684], ["N", 0.0, 0.0, 0.0684], ["N", 0.1667, 0.3333, 0.0684], ["N", 0.3333, 0.6667, 0.0684], ["N", 0.3333, 0.1667, 0.0684], ["N", 0.5, 0.5, 0.0684], ["N", 0.6667, 0.8333, 0.0684], ["N", 0.5, 0.0, 0.0684], ["N", 0.6667, 0.3333, 0.0684], ["N", 0.8333, 0.6667, 0.0684], ["N", 0.8333, 0.1667, 0.0684], ["Ga", 0.0, 0.5, 0.1097], ["Ga", 0.1667, 0.8333, 0.1097], ["Ga", 0.0, 0.0, 0.1097], ["Ga", 0.1667, 0.3333, 0.1097], ["Ga", 0.3333, 0.6667, 0.1097], ["Ga", 0.3333, 0.1667, 0.1097], ["Ga", 0.5, 0.5, 0.1097], ["Ga", 0.6667, 0.8333, 0.1097], ["Ga", 0.5, 0.0, 0.1097], ["Ga", 0.6667, 0.3333, 0.1097], ["Ga", 0.8333, 0.6667, 0.1097], ["Ga", 0.8333, 0.1667, 0.1097], ["N", 0.1667, 0.6667, 0.1232], ["N", 0.3333, 1.0, 0.1232], ["N", 0.1667, 0.1667, 0.1232], ["N", 0.3333, 0.5, 0.1232], ["N", 0.5, 0.8333, 0.1232], ["N", 0.5, 0.3333, 0.1232], ["N", 0.6667, 0.6667, 0.1232], ["N", 0.8333, 1.0, 0.1232], ["N", 0.6667, 0.1667, 0.1232], ["N", 0.8333, 0.5, 0.1232], ["N", 0.0, 0.8333, 0.1232], ["N", 1.0, 0.3333, 0.1232], ["Ga", 0.1667, 0.6667, 0.1646], ["Ga", 0.3333, 1.0, 0.1646], ["Ga", 0.1667, 0.1667, 0.1646], ["Ga", 0.3333, 0.5, 0.1646], ["Ga", 0.5, 0.8333, 0.1646], ["Ga", 0.5, 0.3333, 0.1646], ["Ga", 0.6667, 0.6667, 0.1646], ["Ga", 0.8333, 1.0, 0.1646], ["Ga", 0.6667, 0.1667, 0.1646], ["Ga", 0.8333, 0.5, 0.1646], ["Ga", 0.0, 0.8333, 0.1646], ["Ga", 1.0, 0.3333, 0.1646], ["N", 0.0, 0.5, 0.1781], ["N", 0.1667, 0.8333, 0.1781], ["N", 0.0, 0.0, 0.1781], ["N", 0.1667, 0.3333, 0.1781], ["N", 0.3333, 0.6667, 0.1781], ["N", 0.3333, 0.1667, 0.1781], ["N", 0.5, 0.5, 0.1781], ["N", 0.6667, 0.8333, 0.1781], ["N", 0.5, 0.0, 0.1781], ["N", 0.6667, 0.3333, 0.1781], ["N", 0.8333, 0.6667, 0.1781], ["N", 0.8333, 0.1667, 0.1781], ["Ga", 0.0, 0.5, 0.2194], ["Ga", 0.1667, 0.8333, 0.2194], ["Ga", 0.0, 0.0, 0.2194], ["Ga", 0.1667, 0.3333, 0.2194], ["Ga", 0.3333, 0.6667, 0.2194], ["Ga", 0.3333, 0.1667, 0.2194], ["Ga", 0.5, 0.5, 0.2194], ["Ga", 0.6667, 0.8333, 0.2194], ["Ga", 0.5, 0.0, 0.2194], ["Ga", 0.6667, 0.3333, 0.2194], ["Ga", 0.8333, 0.6667, 0.2194], ["Ga", 0.8333, 0.1667, 0.2194], ["N", 0.1667, 0.6667, 0.233], ["N", 0.3333, 1.0, 0.233], ["N", 0.1667, 0.1667, 0.233], ["N", 0.3333, 0.5, 0.233], ["N", 0.5, 0.8333, 0.233], ["N", 0.5, 0.3333, 0.233], ["N", 0.6667, 0.6667, 0.233], ["N", 0.8333, 1.0, 0.233], ["N", 0.6667, 0.1667, 0.233], ["N", 0.8333, 0.5, 0.233], ["N", 0.0, 0.8333, 0.233], ["N", 1.0, 0.3333, 0.233], ["H", 0.3333, 1.0, 0.2545], ["H", 0.1667, 0.1667, 0.2545], ["H", 0.3333, 0.5, 0.2545], ["H", 0.5, 0.8333, 0.2545], ["H", 0.6667, 0.6667, 0.2545], ["H", 0.6667, 0.1667, 0.2545], ["H", 0.8333, 0.5, 0.2545], ["H", 0.0, 0.8333, 0.2545], ["H", 1.0, 0.3333, 0.2545], ["O", 0.9942, 0.0413, 0.6301], ["O", 0.8127, 0.4615, 0.7799], ["O", 0.8753, 0.4043, 0.7287], ["Si", 0.3232, 0.5073, 0.6421], ["O", 0.9837, 0.6768, 0.9166], ["O", 0.534, 0.029, 0.9595], ["Si", 0.8379, 0.0103, 0.6435], ["Si", 0.3282, 0.1458, 0.9279], ["O", 0.7503, 0.9081, 0.7281], ["Si", 0.1373, 0.0743, 0.6515], ["Si", 0.2889, 0.8278, 0.7307], ["O", 0.8424, 0.6508, 0.9631], ["Ga", 0.2016, 0.7744, 0.8451], ["Ga", 0.4282, 0.6598, 0.8338], ["O", 0.4818, 0.1666, 0.9206], ["O", 0.0713, 0.9292, 0.7857], ["O", 0.1037, 0.8035, 0.8739], ["Si", 0.9126, 0.4767, 0.8547], ["Si", 0.7124, 0.4065, 0.8075], ["Si", 0.1453, 0.4642, 0.8327], ["O", 0.9552, 0.2784, 0.6906], ["O", 0.031, 0.3, 0.8299], ["O", 0.6911, 0.4828, 0.7318], ["Ga", 0.4252, 0.7551, 0.8902], ["O", 0.837, 0.7836, 0.8104], ["Si", 0.6801, 0.6628, 0.8022], ["O", 0.3137, 0.2626, 0.9091], ["O", 0.19, 0.8618, 0.7109], ["O", 0.5617, 0.2314, 0.626], ["O", 0.3265, 0.1013, 0.7802], ["O", 0.1873, 0.3686, 0.7284], ["Si", 0.5722, 0.5065, 0.7469], ["O", 0.8231, 0.9917, 0.9164], ["Ga", 0.6489, 0.7242, 0.8868], ["O", 0.2744, 0.5407, 0.8121], ["O", 0.619, 0.7515, 0.6822], ["O", 0.9878, 0.0427, 0.8286], ["O", 0.8472, 0.7649, 0.6991], ["O", 0.4095, 0.8984, 0.9117], ["O", 0.792, 0.3739, 0.8333], ["O", 0.1826, 0.3682, 0.6309], ["O", 0.4621, 0.5021, 0.6311], ["O", 0.3228, 0.1779, 0.961], ["O", 0.8762, 0.6804, 0.6343], ["O", 0.5438, 0.1909, 0.7456], ["Si", 0.5278, 0.0511, 0.926], ["Si", 0.9917, 0.1609, 0.8494], ["Ga", 0.1005, 0.2195, 0.7068], ["O", 0.9826, 0.472, 0.6319], ["O", 0.2155, 0.6555, 0.9034], ["O", 0.5158, 0.6904, 0.9172], ["Si", 0.9201, 0.0581, 0.9442], ["O", 0.4472, 0.9467, 0.7222], ["Ga", 0.8075, 0.5437, 0.6666], ["O", 0.576, 0.2606, 0.7995], ["O", 0.0739, 0.154, 0.9311], ["O", 0.8628, 0.5815, 0.8655], ["O", 0.2125, 0.9883, 0.9191], ["O", 0.8788, 0.9955, 0.7777], ["O", 0.3309, 0.6484, 0.6306], ["O", 0.0612, 0.5607, 0.8352], ["Si", 0.9405, 0.7161, 0.8858], ["Si", 0.7461, 0.0312, 0.8922], ["O", 0.072, 0.9161, 0.6634], ["O", 0.4663, 0.3653, 0.7639], ["Si", 0.8836, 0.0328, 0.7448], ["O", 0.2808, 0.6792, 0.7259], ["O", 0.9555, 0.6624, 0.7436], ["O", 0.0209, 0.0591, 0.7276], ["O", 0.6553, 0.6359, 0.7683], ["Ga", 0.5347, 0.5658, 0.6829], ["O", 0.9763, 0.5075, 0.9605], ["Si", 0.9476, 0.9411, 0.8009], ["O", 0.5776, 0.7159, 0.8122], ["Si", 0.8473, 0.2558, 0.7176], ["O", 0.7119, 0.879, 0.6288], ["O", 0.1579, 0.3949, 0.9138], ["O", 0.6285, 0.8827, 0.8793], ["Si", 0.0371, 0.7673, 0.6503], ["O", 0.8736, 0.1541, 0.9618], ["O", 0.6389, 0.8109, 0.9635], ["Ga", 0.2108, 0.8244, 0.9166], ["O", 0.5007, 0.5305, 0.9614], ["O", 0.2519, 0.8466, 0.7633], ["O", 0.1651, 0.1864, 0.6747], ["O", 0.3588, 0.6668, 0.9616], ["O", 0.6668, 0.5205, 0.8163], ["Si", 0.1321, 0.4931, 0.8929], ["O", 0.209, 0.4868, 0.8642], ["Si", 0.2219, 0.937, 0.7863], ["Si", 0.7648, 0.8513, 0.6975], ["O", 0.1065, 0.1989, 0.8741], ["O", 0.3456, 0.5147, 0.6768], ["O", 0.8397, 0.1565, 0.6334], ["O", 0.6904, 0.1534, 0.7066], ["O", 0.8451, 0.9919, 0.6766], ["O", 0.6701, 0.1057, 0.9077], ["O", 0.2632, 0.1148, 0.6302], ["Si", 0.5031, 0.6728, 0.9513], ["O", 0.3612, 0.7701, 0.8533], ["O", 0.2426, 0.8918, 0.8171], ["O", 0.6185, 0.4688, 0.6709], ["O", 0.1578, 0.7915, 0.6292], ["O", 0.1327, 0.7807, 0.9591], ["O", 0.8296, 0.7683, 0.889], ["Si", 0.5324, 0.1113, 0.7161], ["O", 0.9678, 0.4307, 0.8826], ["O", 0.9393, 0.9505, 0.964], ["O", 0.8788, 0.1775, 0.7427], ["O", 0.4875, 0.5403, 0.7225], ["O", 0.4698, 0.1611, 0.6905], ["O", 0.7714, 0.3617, 0.6674], ["Ga", 0.9133, 0.3279, 0.6557], ["Si", 0.8356, 0.5043, 0.7467], ["Si", 0.476, 0.2269, 0.7721], ["O", 0.9917, 0.6594, 0.6774], ["Ga", 0.5745, 0.276, 0.6632], ["O", 0.8467, 0.1185, 0.866], ["Si", 0.9746, 0.6471, 0.9507], ["Ga", 0.0047, 0.7707, 0.7127], ["O", 0.4837, 0.6229, 0.8677], ["Si", 0.1644, 0.2537, 0.9059], ["Ga", 0.3071, 0.5385, 0.7173]]}, "definitions": "The barrier for holes is the channel's valence edge less the insulator's, and that for electrons is the insulator's conduction edge less the channel's. By our own rule, the glass's valence edge passes over one filled level for every 20 anions, which in oxides usually puts it 0.2 to 0.7 eV under the highest, and with nitrogen can put it further. Its conduction edge passes over up to as many empty levels that are spread over fewer than ten atoms.", "run_times": ["r²SCAN and HSE06 on the channel's crystal (4 atoms): 11 s on 16 vCPUs (Intel Xeon).", "melt, quench and vibrations of the glass with PET-MAD, 6 runs (114 atoms): 1,283 to 2,801 s each on 4 vCPUs (AMD EPYC, Intel Xeon).", "r²SCAN relaxation of the glass in the DFT code, 6 runs (114 atoms): 145 to 784 s each on 16 vCPUs (AMD EPYC, Intel Xeon).", "levels of the glass in the DFT code, once with HSE06 and twice with dielectric-dependent PBE0, 6 runs (114 atoms): 273 to 791 s each on 16 vCPUs (AMD EPYC, Intel Xeon).", "melt and quench of the insulator on the channel with PET-MAD, 10 runs (291 atoms): 973 to 1,853 s each on 16 vCPUs (AMD EPYC, Intel Xeon).", "r²SCAN relaxation of the stack in the DFT code, 10 runs (381 atoms): 405 to 937 s each on 16 vCPUs (AMD EPYC, Intel Xeon)."]}